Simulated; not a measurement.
{"formula": "AgSO4·H2O", "space_group": "P-1", "property": "relaxed structure and formation energy", "method": {"name": "r²SCAN+rVV10", "program": "dft", "known_error": "On layered crystals in our tests, it missed measured formation enthalpies by 0.08 eV per atom and volumes by 1.9% on average. Its competing phases and elements may have used any of our builds. Put on one zero, their energies agreed within 0.13 meV per atom in nine of ten, but about one magnetic run in fifty ended in another state."}, "notes": ["The hull is built from a list of measured and predicted phases of these elements, in the same method. Most of those were relaxed by a learned potential and then loosely by DFT, which in a few left the potential's cell as it was.", "In our tests the cohesive energies of 22 transition metals missed by 0.4 eV per atom on average, and a compound carries its elements' errors in proportion.", "The formation energy leaves out zero-point energy, which matters with so much hydrogen.", "A label such as Ag1 counts that element's sites, in the structure's order.", "The formation energy is relative to fcc Ag, H₂ molecules, orthorhombic S₈ and O₂ molecules.", "Our list of phases has no other structure of this formula, so none was compared.", "Its gap is called direct or indirect in the zone of the magnetic cell, which is twice as large as the crystal's primitive cell and folds its bands.", "Without a U, the gap in r²SCAN+rVV10 of a compound with moments on an open d shell can be several times too narrow.", "r²SCAN+rVV10 can choose the wrong magnetic order, or give one to a crystal that really has none."], "structure": {"cell": {"a": 5.111, "b": 5.348, "c": 7.775, "alpha": 106.43, "beta": 105.65, "gamma": 92.34}, "sites": [["Ag", "1a", 0, 0, 0], ["Ag", "1f", 0.5, 0, 0.5], ["H", "2i", 0.0087, 0.2541, 0.6784], ["H", "2i", 0.1975, 0.6186, 0.2185], ["S", "2i", 0.3811, 0.677, 0.7654], ["O", "2i", 0.1404, 0.7905, 0.2729], ["O", "2i", 0.2662, 0.4224, 0.6251], ["O", "2i", 0.2785, 0.7157, 0.9312], ["O", "2i", 0.3136, 0.3203, 0.1745], ["O", "2i", 0.3123, 0.9013, 0.6912]], "relaxed_in": "r²SCAN+rVV10", "before_relaxation": {"source": "a calculated one from the Open Quantum Materials Database", "space_group": "P-1", "cell": {"a": 5.122, "b": 5.302, "c": 7.714, "alpha": 105.9, "beta": 105.94, "gamma": 92.65}, "sites": [["Ag", "1a", 0, 0, 0], ["Ag", "1f", 0.5, 0, 0.5], ["H", "2i", 0.0183, 0.2425, 0.6794], ["H", "2i", 0.1911, 0.6224, 0.2198], ["S", "2i", 0.3825, 0.6596, 0.7624], ["O", "2i", 0.1334, 0.8008, 0.2703], ["O", "2i", 0.2553, 0.4076, 0.6172], ["O", "2i", 0.2865, 0.6984, 0.9309], ["O", "2i", 0.3128, 0.3419, 0.1839], ["O", "2i", 0.3149, 0.8934, 0.6918]]}}, "values": {"formation_energy_eV_per_atom": -1.074, "energy_above_hull_meV_per_atom": 0, "cohesive_energy_eV_per_atom": 3.87, "band_gap_eV": 0.79, "gap_is_direct": true, "least_direct_gap_eV": 0.79, "density_g_per_cm3": 3.79, "volume_Å3_per_atom": 10.82, "magnetic_order": "antiferromagnetic", "kind_of_order_is_decided_in_this_method": true, "net_moment_μB_per_formula_unit": 0.0, "dimensions_of_bonding": 2, "is_polar": false, "nearest_neighbours_Å": {"H–O": 0.99, "S–O": 1.46, "Ag–O": 2.14}, "neighbours": {"Ag1 and Ag2": "6 O (4 at 2.14 to 2.18 and 2 at 2.62 to 2.66 Å) [AgO₆ octahedron, uneven bonds, angles 72 to 108°]", "H1": "1 O at 0.99 Å, facing 1 O at 1.77 Å (O–H···O 164°)", "H2": "1 O at 0.99 Å, facing 1 O at 1.70 Å (O–H···O 167°)", "S": "4 O at 1.46 to 1.50 Å", "O1": "2 H at 0.99 Å (104° apart) and 2 Ag at 2.17 and 2.62 Å (Ag–O–Ag 114°)", "O2": "1 S at 1.46 Å and 1 Ag at 2.66 Å (S–O–Ag 131°)", "O3, O4 and O5": "1 S at 1.48 to 1.50 Å and 1 Ag at 2.14 to 2.18 Å (S–O–Ag 123 to 129°)"}, "lowest_mixture_of_other_formulas": [{"formula": "(H3O)HSO4", "space_group": "P2_1/c", "share_of_atoms": 0.556, "formation_energy_eV_per_atom": -1.214, "structure_is_from": "the Materials Project"}, {"formula": "Ag2SO4", "space_group": "Fddd", "share_of_atoms": 0.389, "formation_energy_eV_per_atom": -1.012, "structure_is_from": "the Materials Project"}, {"formula": "O2", "space_group": "C2/m", "share_of_atoms": 0.056, "formation_energy_eV_per_atom": -0.068, "structure_is_from": "the Materials Project"}], "energy_above_that_mixture_meV_per_atom": -2}, "notes_on_the_results": {"notes": ["DFT reaches this structure both by itself and after a learned potential has taken the relaxation's first steps. No distortion of lower symmetry was looked for, except any that an order of spins or orbitals brings, so the crystal may be unstable against one.", "Through its 6 O, each Ag shares corners with 2 Ag (Ag–O–Ag 114°) and 4 S. Through its 4 O, S shares corners with 4 Ag.", "The strongest bonds, judged by their lengths, form layers, and the shortest contact between those is H–O at 1.70 Å. Between atoms other than H it is Ag–O at 2.66 Å."]}, "run_times": {"relaxation_and_ground_state": ["The learned potential PET-MAD, first guess at the structure, which DFT may not use (18 atoms): 16 s on 4 vCPUs (AMD EPYC).", "r²SCAN+rVV10 single point, 23 runs: from 6 s (18 atoms, 120 k-points, spin-polarised, light settings) to 24 s (18 atoms, 288 k-points, spin-polarised) on 16 vCPUs (AMD EPYC), summing to 4.9 min.", "r²SCAN+rVV10 relaxation, 6 runs (spin-polarised): from 10 s (18 atoms, 60 k-points, 6 steps) to 53 s (36 atoms, 120 k-points, 7 steps) on 16 vCPUs (AMD EPYC), summing to 2.9 min.", "r²SCAN+rVV10 single point with band energies, 2 runs (36 atoms, 120 k-points, spin-polarised): 38 s (bands at 51 k-points) and 81 s (bands at 224 k-points) on 16 vCPUs (AMD EPYC).", "Together these used 2.6 vCPU-hours."]}}